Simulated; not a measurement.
{"formula": "Cu2ScO4", "space_group": "C2/c", "property": "effective masses", "method": {"name": "r²SCAN without spin–orbit coupling or phonons, as the bare bands' conductivity masses, averaged over each edge's carriers at 300 K", "program": "The DFT code and BoltzTraP2 26.3.1", "known_error": "We have no test on magnets or on bands as narrow as its holes', whose masses depend strongly on the functional, and whose real carriers often hop as small polarons."}, "notes": ["A carrier's mass is the harmonic mean over directions.", "The distance to the next band is the least at one k-point, among the states within 0.1 eV of the edge.", "The moments are held in their order, which a real crystal may have lost at 300 K. Another order, even of nearly the same energy, can halve or double a heavy mass.", "The remaining notes are on the crystal's structure and ground state.", "r²SCAN can choose the wrong magnetic order, or give one to a crystal that really has none."], "caution": "Some of these results are doubtful; see the notes after them.", "structure": {"cell": {"a": 7.529, "b": 9.366, "c": 5.391, "beta": 133.38}, "sites": [["Cu", "4a", 0, 0, 0], ["Cu", "4c", 0.25, 0.25, 0], ["Sc", "4e", 0, 0.3735, 0.25], ["O", "8f", 0.1613, 0.1799, 0.2172], ["O", "8f", 0.1965, 0.4262, 0.0949]], "relaxed_in": "r²SCAN", "starting_structure": "a calculated one from the Materials Project"}, "values": {"electron_mass_mₑ": 1.6, "electron_masses_by_direction_mₑ": {"at 15° from c": 0.88, "along b": 1.8, "at 15° from the normal to the bc plane": 7.6}, "electron_density_of_states_mass_mₑ": 2.0, "effective_density_of_conduction_states_at_300_K_per_cm3": 7.2e+19, "distance_to_the_next_conduction_band_of_its_spin_eV": 0.19, "hole_mass_mₑ": 15, "hole_masses_by_direction_mₑ": {"at 13° from c": 7.4, "at 13° from the normal to the bc plane": 22, "along b": 45}, "hole_density_of_states_mass_mₑ": 20, "effective_density_of_valence_states_at_300_K_per_cm3": 2.3e+21, "distance_to_the_next_valence_band_of_its_spin_eV": 0.0}, "ground_state": {"method": "r²SCAN", "program": "dft", "energy_above_hull_meV_per_atom": 4, "magnetic_order": "antiferromagnetic"}, "notes_on_the_results": {"notes": ["Two bands of one spin meet at the valence top.", "The gap of these bands, 0.46 eV, is well under HSE06's, 1.92, but HSE06 can overstate the gaps of such compounds, so either may be the nearer.", "The real crystal may be a metal, without these band edges.", "The magnetic cell is twice as large as the crystal's primitive cell. That folds the bands, so the next band can be the same one, brought from another wavevector.", "The remaining notes are on the crystal's structure and ground state.", "Without a U, the gap in r²SCAN of a compound with moments on an open d shell can be several times too narrow."]}, "run_times": {"this_property": ["r²SCAN single point with band energies, 5 runs (28 atoms, 330 k-points, spin-polarised): from 51 s (bands at 68 k-points) to 92 s (bands at 320 k-points) on 16 vCPUs (AMD EPYC), summing to 6.4 min.", "BoltzTraP2, band interpolation and Boltzmann transport (28 atoms, 12 bands, 590 irreducible k-points): 8 s on 4 vCPUs (AMD EPYC).", "Together these used 1.7 vCPU-hours."]}}